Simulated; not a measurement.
{"film": "amorphous Ga₂O₃", "defect": "one H in an oxygen vacancy", "method": "Plane-wave PAW DFT in VASP 6.6.1, with the potentials In_d, Ga_d_GW, Zn, O and H, at 450 eV, in a periodic amorphous cell of about 72 metal atoms, made self-consistent at the one k-point (¼, ¼, ¼). Each run begins with a rough one in PBEsol, which in a charged cell gives a BRMIX warning, as it starts from neutral atoms. Every run is a single point at a structure that r²SCAN relaxed in our DFT code, in a cell that a learned potential had quenched. A defect's structure is a minimum from a search about one site. It needn't be the lowest there, nor its charge the stable one. The cell has one defect for about 100 O, and a uniform background cancels any charge. Its O are matched to the perfect film's by the least movement, which also names any vacant site, and a distance from the defect is from the nearest of that site and its H. r²SCAN and LAK are meta-GGAs, and HSE06 is a screened hybrid. A shift is a core electron's binding energy, as XPS sees it, less its element's mean in the perfect cell. An initial-state shift has no hole, and is that of the depth of r²SCAN's 1s level, for the metals too. A shift with the hole comes from the cost in total energy of taking an electron from one atom's O 1s, In 3d, Ga 2p or Zn 2p shell and out of the cell, while the valence electrons relax, without spin, and the atoms and the other core electrons are held. That cost less the 1s level's depth is set against its mean over eight O, or two atoms of that metal, drawn at random from the perfect cell, and the difference is added to the initial-state shift. A defect's cell is aligned with the perfect one on the levels of the half of the atoms that lie furthest from the defect. The atoms described are any hydroxyl's O, the nearest metal to any H on metal and, where electrons are trapped, the nearby metal or pair of metals whose spheres gain most s electrons in r²SCAN. Beside an H, those must also match the metals that hold the electrons in our DFT code. If that leaves no O or no metal, the most changed one is added, which is that within 4 Å whose 1s level the defect moves most, up or down. In, Ga and Zn count as bonded to O within 2.65, 2.35 and 2.5 Å, and to H within 2.45, 2.2 and 2.25, and H to O within 1.3.", "film's_making": "The film is modelled by 8 cubic, periodic and stoichiometric cells of 180 atoms, with no surface and no hydrogen of their own. A learned potential cooled each from a melt, at 10 K/ps from 1,900 to 700 K, at no pressure. r²SCAN relaxed the cells to zero pressure, though a cube keeps a shear stress of about 1 GPa, and aged them: it put a vacancy (neutral, and +2) or a proton at each O, or a hydride beside each metal atom, relaxed, undid that and relaxed again, and kept any form that was over 0.04 eV lower with no O–O or metal–metal bond. A wider search can still find lower ones. A sputtered or ALD film isn't made so, and its structure may differ.", "known_errors": "An initial-state shift can have the wrong sign beside a defect: in our first 450 or so defects, r²SCAN's hole added 0.4 to 1.0 eV at a hydroxyl, and took 0.3 to 1.0 eV from a metal with trapped electrons, 0.2 ± 0.1 from a hydride's metal and 0.1 ± 0.2 from an O beside a vacancy. Beside a charged defect that was alone, with no free carriers, the shifts would be roughly 0.2 eV higher for each positive charge and lower for each negative one, which can be 100% of them, and that isn't added. The few drawn atoms leave the zero of the shifts with a hole unsure by about 0.04 eV, or 8% of a shift of 0.5 eV. In five defects' cells, a cutoff of 600 eV or four k-points moved r²SCAN's shifts by at most 0.01 eV, or 2% of their mean size. Between gases, such shifts were within about 5% of those of PySCF with all electrons, though each metal had only two or three gases. No larger cell was tried, and no second code has repeated a film.", "lab_check": "Against hydroxyls' measured O 1s shifts in eight crystalline hydroxides and oxyhydroxides, r²SCAN's were 14% (0.16 eV) off on average, mostly too small, which passes our bar of 25%. LAK's and HSE06's were 12% off. In amorphous InGaZnO₄, ZnGa₂O₄ and ZnAl₂O₄, seven separations of O 1s from a metal's line, less the same in that metal's own oxide, were 92% (0.23 eV) off in r²SCAN, which misses that bar, though the sources themselves scatter by 0.1 to 0.3 eV. The shifts of metal–metal bonds in GaSe and InSe had the right sign and were 33% too small, but are too few for a test. No shift at a vacancy or a hydride was checked.", "series": "XPS shifts: single H atoms in oxygen vacancies in amorphous Ga₂O₃", "cell": {"name": "cell 6, site 144", "atoms_with_no_defect": "Ga72 O108", "side_Å": 12.91, "film's_density_g/cm³": 5.26}, "charge": "+1", "hydrogen_is": "H on metal", "metals_about_the_vacant_site_in_the_perfect_film": "Ga3", "atoms_within_4_Å_of_the_defect_or_described_below,_by_their_numbers_in_this_cell,_xyz_in_Å": "the vacant site: 0.30 0.02 -0.37; H 179: 0.00 0.00 0.00; Ga 43: 0.50 -0.56 1.44; Ga 17: -0.58 1.77 -0.45; O 147: 1.33 1.93 -0.41; Ga 53: 1.95 0.95 -1.90; O 80: 0.90 -0.27 -2.84; O 143: -0.55 0.56 2.52; O 166: -2.31 0.99 -0.85; O 162: 0.98 -2.56 -0.81; O 163: -0.06 -2.25 1.61; Ga 57: 0.25 -1.94 -2.38; O 89: -0.63 2.18 -2.27; O 90: 2.25 -0.20 2.02; O 77: -1.13 2.98 0.90; O 176: -1.59 -1.93 -2.30; O 82: 3.52 0.22 -1.27; Ga 67: 3.71 0.09 0.69; Ga 8: -3.61 -0.13 -0.14; Ga 9: -1.21 2.28 2.66; Ga 37: -2.29 1.51 -2.73; O 79: -3.30 -1.91 0.59; Ga 33: 2.76 -3.01 -0.52; Ga 32: 2.62 3.11 0.38", "atoms": [{"line": "O 1s of atom 147", "is": "the most changed O within 4 Å", "neighbours_(and_how_many_O_each_metal_has)": "Ga at 1.89 Å (4 O), Ga at 1.92 Å (4 O), Ga at 1.93 Å (5 O)", "from_the_defect_Å": 2.17, "in_the_perfect_film": "Ga at 1.84 Å (5 O), Ga at 1.89 Å (5 O), Ga at 1.96 Å (5 O)", "moved_from_there_Å": 0.39, "initial-state_shift_in_r²SCAN_eV": 0.46, "of_which_the_change_from_the_perfect_film_eV": 1.0, "shift_with_the_hole_eV": {"r²SCAN": 0.33, "LAK": 0.34, "HSE06": 0.35}}, {"line": "Ga 2p of atom 43", "is": "the nearest metal to an H on metal", "neighbours": "O at 1.79, 1.88 and 1.88 Å; H at 1.62 Å; nearest metal Ga at 3.09 Å", "from_the_defect_Å": 1.62, "in_the_perfect_film": "O at 1.79, 1.83, 1.89 and 1.91 Å; nearest metal Ga at 3.11 Å", "moved_from_there_Å": 0.13, "initial-state_shift_in_r²SCAN_eV": 0.31, "of_which_the_change_from_the_perfect_film_eV": 0.4, "shift_with_the_hole_eV": {"r²SCAN": 0.14, "LAK": 0.11, "HSE06": 0.17}}], "other_atoms_within_4_Å": {"columns": "the atom (and its neighbours), its distance from the defect in Å, its initial-state shift in r²SCAN, and the change in that from the perfect film, in eV", "rows": ["Ga 17 (4 O and 1 H, was 5 O) 1.92 0.77 0.65", "Ga 53 (4 O, was 5 O) 2.43 0.72 0.45", "O 80 (Ga3) 2.56 0.95 0.52", "O 143 (Ga3) 2.64 0.60 0.01", "O 166 (Ga3) 2.65 0.31 0.32", "O 162 (Ga3) 2.70 0.83 0.23", "O 163 (Ga2) 2.77 -0.67 0.08", "Ga 57 (4 O) 2.81 0.62 0.17", "O 89 (Ga3) 3.02 0.09 0.18", "O 90 (Ga3) 3.03 0.53 0.06", "O 77 (Ga3) 3.31 1.20 0.24", "O 176 (Ga3) 3.33 0.56 0.03", "O 82 (Ga3) 3.35 0.58 0.18", "Ga 67 (5 O) 3.58 -0.09 0.11", "Ga 8 (4 O) 3.62 -0.03 0.10", "Ga 9 (4 O) 3.70 0.39 0.06", "Ga 37 (4 O) 3.81 0.29 0.19", "O 79 (Ga3) 3.86 0.44 -0.02", "Ga 33 (4 O) 3.90 0.13 0.09", "Ga 32 (5 O) 3.94 0.04 0.47"]}, "initial-state_shifts_in_r²SCAN_of_the_cell's_107_O": {"mean_change_from_the_perfect_film_of_the_12_within_4_Å_eV": 0.24, "greatest_eV": {"here": 1.2, "at_the_same_sites_in_the_perfect_film": 1.18}, "number_over_+0.8_eV": {"here": 4, "at_the_same_sites_in_the_perfect_film": 2}}, "rough_addition_to_the_shifts_beside_the_defect_if_it_were_alone,_with_no_background_or_free_carriers,_as_a_point_charge_in_the_film's_calculated_static_permittivity_eV": 0.23, "mean_seconds_for_one_hole_on_16_vCPUs,_with_the_last_two_starting_from_r²SCAN's_orbitals": {"the start in PBEsol": 268, "r²SCAN": 370, "LAK": 401, "HSE06": 2450}, "run_times": ["r²SCAN ground state, with core levels and field gradients, in VASP, 2 runs (180 atoms): 617 to 647 s each on 16 vCPUs (AMD EPYC).", "single points with a core hole in r²SCAN, then LAK, then HSE06, in VASP, 2 runs (180 atoms): 2,812 to 4,169 s each on 16 vCPUs (AMD EPYC, Intel Xeon).", "LAK ground state, with core levels and field gradients, in VASP (180 atoms): 845 s on 16 vCPUs (Intel Xeon).", "HSE06 ground state, with core levels and field gradients, in VASP (180 atoms): 2,077 s on 16 vCPUs (Intel Xeon)."]}